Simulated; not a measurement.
{"formula": "MgAl2O4", "space_group": "Fd-3m", "property": "a dopant's or impurity's charge states, levels and formation energy", "of": {"defect": "interstitial Si"}, "series": ["Guests between the atoms in MgAl2O4 (Fd-3m)", "Si between the atoms in different crystals"], "results": {"r²SCAN": {"method": {"name": "r²SCAN supercell at one k-point, searched from several starting structures in PBEsol, with more supplied afterwards, corrected for its size, and set against HSE06's band edges, with the energies of the states that are stable or nearly so from a larger supercell of 182 atoms", "program": "VASP 6.6.1 for the supercells and the alignment of the band edges, and our DFT code for the host's permittivities, gap in HSE06 and competing phases, with our own scripts for the search, the relaxations and the size correction", "known_error": "As it's run here, against 10 measured levels of interstitials (all in Si or Ge), this method was 0.08 eV off on average, or 7% of the gap (18% at worst), where guessing mid-gap is 27% off. Any that it didn't find in the gap (2) count as at its edge. That passed our mark. The tests of the method as it's run here weren't blind: the calculation, and our rules for which values count, were refined after results on those cases had been seen, though nothing was fitted to them. Formation energies were checked only for 8 interstitial 3d metals in Si, and were 0.43 eV (16%) from measured ones on average, and mostly too low.", "formation_energies": "They are VASP's, all lowered by 0.20 eV, which is our DFT code's difference from it on single points at a charge of +4, each with its own elements. That is because VASP's PAW files here are lighter. At a charge of 0 the shifted energy still lies about 0.15 eV below our DFT code's."}, "values": {"host_band_gap_in_HSE06_eV": 7.18, "stable_charges": [4, 2, 0, -1, -2], "transition_levels": [{"charges": "+4/+2", "above_valence_band_eV": 4.55, "below_conduction_band_eV": 2.64}, {"charges": "+2/0", "above_valence_band_eV": 5.38, "below_conduction_band_eV": 1.8}, {"charges": "0/-1", "above_valence_band_eV": 6.13, "below_conduction_band_eV": 1.05}, {"charges": "-1/-2", "above_valence_band_eV": 6.32, "below_conduction_band_eV": 0.86}], "formation_energy_with_fermi_level_at_valence_band_top_eV": {"+4": -10.38, "+3": -5.48, "+2": -1.29, "+1": 4.45, "0": 9.48, "-1": 15.61, "-2": 21.93}, "formation_energy_with_fermi_level_in_mid_gap_eV": 3.98, "growth_for_these_energies": {"favours_the_defect": "most", "chemical_potentials_from_elements_at_0_K_eV": {"Si": 0.0}, "in_equilibrium_with": ["elemental Si"]}, "unpaired_electrons": {"+4": 0, "+2": 0, "0": 2, "-1": 1, "-2": 0}, "capture_of_a_carrier": {"charge_before": 2, "captures": "hole", "zero_phonon_line_eV": 4.19, "relaxation_energy_eV": 1.66, "mean_phonon_energy_meV": 88, "huang_rhys_factor": 18.8, "classical_barrier_to_nonradiative_capture_eV": 0.96, "emission_peak_if_radiative_eV": 2.53, "emission_width_at_300_K_eV": 0.93}}, "bader_charges": {"method": "Bader's partition of r²SCAN's density in our DFT code, on VASP's structures and spins, in units of e. They are usually much smaller than formal charges.", "by_the_cell's_charge": {"+4": {"guest": 3.3, "nearest_neighbours": [{"element": "O", "count": 4, "mean_charge": -1.72, "in_the_perfect_crystal": -1.73}]}, "+2": {"guest": 1.78, "nearest_neighbours": [{"element": "O", "count": 3, "mean_charge": -1.75, "in_the_perfect_crystal": -1.73}]}, "0": {"guest": 0.1, "nearest_neighbours": [{"element": "O", "count": 1, "mean_charge": -1.77, "in_the_perfect_crystal": -1.73}]}, "−1": {"guest": -0.54, "nearest_neighbours": [{"element": "O", "count": 1, "mean_charge": -1.8, "in_the_perfect_crystal": -1.73}]}, "−2": {"guest": -1.33, "nearest_neighbours": [{"element": "O", "count": 1, "mean_charge": -1.75, "in_the_perfect_crystal": -1.73}]}}}, "second_code": {"method": "Our DFT code repeated the stable states in r²SCAN as single points on VASP's structures and spins, with its own PAW files and its own energies of the elements. It then searched each for a lower electronic state, with the spin free and the atoms held. The structures, the band edges, any change in a larger supercell and any hydrogen-like estimate are taken from the first calculation, so those aren't checked.", "levels_above_valence_band": {"(+4/+2)": {"VASP_eV": 4.55, "dft_eV": 4.6, "difference_as_percent_of_the_gap": 0.8}, "(+2/0)": {"VASP_eV": 5.38, "dft_eV": 5.4, "difference_as_percent_of_the_gap": 0.3}, "(0/−1)": {"VASP_eV": 6.13, "dft_eV": 6.1, "difference_as_percent_of_the_gap": -0.4}, "(−1/−2)": {"VASP_eV": 6.32, "dft_eV": 6.31, "difference_as_percent_of_the_gap": -0.1}}, "formation_energy_from_the_elements_in_mid_gap": {"VASP_eV": 4.19, "dft_eV": 3.98, "difference_as_percent": -4.9}, "search_by_charge": {"+4": "It found no state more than 0.05 eV lower.", "+2": "It found no state more than 0.05 eV lower.", "0": "It found no state more than 0.05 eV lower.", "−1": "It found no state more than 0.05 eV lower.", "−2": "It found no state more than 0.05 eV lower."}}, "g0w0": {"method": "Our DFT code ran G₀W₀ from r²SCAN, without spin–orbit coupling, on the host's own cell, with a k-mesh of 3×3×3, and on the defect's closed shells, with the supercell's 84 sites and one k-point. A closed shell's quasiparticle gives the level with the atoms held, and our own code corrects that for the cell's size, taking its charge as a point. VASP's energy of the relaxation that follows is added where an electron leaves, and subtracted where one arrives. A level that takes several electrons at once is the mean of its steps. These levels weren't converged in the cell's size or checked against measurements, and a d or f level can depend strongly on the functional from which G₀W₀ starts.", "host's_gap_eV": 8.76, "levels": {"(+4/+2)": {"r²SCAN's_level_as_percent_of_HSE06's_gap": 63, "G₀W₀'s_level_above_its_valence_band_eV": 5.35, "as_percent_of_its_gap": 61, "steps": [{"from_charge": 4, "to_charge": 3, "G₀W₀'s_level_with_the_atoms_held_eV": 7.38, "r²SCAN's_relaxation_energy_eV": 1.56}, {"from_charge": 2, "to_charge": 3, "G₀W₀'s_level_with_the_atoms_held_eV": 3.4, "r²SCAN's_relaxation_energy_eV": 1.66, "change_in_a_larger_supercell_eV": -0.19}]}, "(−1/−2)": {"r²SCAN's_level_as_percent_of_HSE06's_gap": 88, "G₀W₀'s_level_above_its_valence_band_eV": 7.08, "as_percent_of_its_gap": 81, "steps": [{"from_charge": -2, "to_charge": -1, "G₀W₀'s_level_with_the_atoms_held_eV": 5.61, "r²SCAN's_relaxation_energy_eV": 1.31, "further_fall_to_the_orientation_as_found_eV": 0.29, "note": "That relaxation is to the final state as relaxed again from its copy nearest the initial structure. The further fall is probably an artefact of this supercell and its k-point. It enters the level as a relaxation does, since the larger supercell's change counts from the orientation as found.", "change_in_a_larger_supercell_eV": -0.14}]}}}}, "HSE06": {"method": {"name": "HSE06 supercell at one k-point, with the atoms relaxed from where r²SCAN left them after a search in PBEsol, and from the structures that were supplied afterwards, and corrected for its size, with r²SCAN's changes of energy in a larger supercell of 182 atoms", "program": "Our DFT code, after the semilocal runs in VASP 6.6.1, with our own scripts for the search, the relaxations and the size correction", "known_error": "As it's run here, against 9 measured levels of interstitials (all in Si or Ge), this method was 0.13 eV off on average, or 12% of the gap (28% at worst), where guessing mid-gap is 26% off. Any that it didn't find in the gap (2) count as at its edge. That missed our pass mark, since it lacked over a fifth of the levels. It gave no value for 1 more. The tests of the method as it's run here weren't blind: the calculation, and our rules for which values count, were refined after results on those cases had been seen, though nothing was fitted to them."}, "values": {"host_band_gap_eV": 7.18, "stable_charges": [4, 2, 0, -1, -2], "transition_levels": [{"charges": "+4/+2", "above_valence_band_eV": 4.52, "below_conduction_band_eV": 2.66}, {"charges": "+2/0", "above_valence_band_eV": 5.39, "below_conduction_band_eV": 1.79}, {"charges": "0/-1", "above_valence_band_eV": 5.94, "below_conduction_band_eV": 1.24}, {"charges": "-1/-2", "above_valence_band_eV": 6.27, "below_conduction_band_eV": 0.92}]}}, "DD-RSH-CAM": {"method": {"name": "DD-RSH-CAM supercell at one k-point, with the atoms relaxed from where r²SCAN left them after a search in PBEsol, and from the structures that were supplied afterwards, and corrected for its size, with r²SCAN's changes of energy in a larger supercell of 182 atoms", "program": "Our DFT code, after the semilocal runs in VASP 6.6.1, with our own scripts for the search, the relaxations and the size correction", "known_error": "As it's run here, against 9 measured levels of interstitials (all in Si or Ge), this method was 0.23 eV off on average, or 20% of the gap (54% at worst), and mostly too high, where guessing mid-gap is 26% off. Any that it didn't find in the gap (2) count as at its edge. That missed our pass mark, since it lacked over a fifth of the levels. It gave no value for 1 more. The tests of the method as it's run here weren't blind: the calculation, and our rules for which values count, were refined after results on those cases had been seen, though nothing was fitted to them."}, "values": {"host_band_gap_eV": 9.23, "stable_charges": [4, 2, 0, -1, -2], "transition_levels": [{"charges": "+4/+2", "above_valence_band_eV": 5.98, "below_conduction_band_eV": 3.25}, {"charges": "+2/0", "above_valence_band_eV": 6.93, "below_conduction_band_eV": 2.3}, {"charges": "0/-1", "above_valence_band_eV": 7.31, "below_conduction_band_eV": 1.92}, {"charges": "-1/-2", "above_valence_band_eV": 7.76, "below_conduction_band_eV": 1.47}], "capture_of_a_carrier": {"charge_before": -1, "captures": "hole", "zero_phonon_line_eV": 7.31, "relaxation_energy_eV": 1.27, "mean_phonon_energy_meV": 80, "huang_rhys_factor": 15.9, "classical_barrier_to_nonradiative_capture_eV": 7.16, "emission_peak_if_radiative_eV": 6.04, "emission_width_at_300_K_eV": 0.79}}}}, "agreement": "The functionals r²SCAN, HSE06 and DD-RSH-CAM agree that this defect can turn positive (a donor level) or negative (an acceptor level), and that it is stable at a charge of +4, +2, 0, −1 and −2. A level counts here however deep it is, and needn't dope the crystal. Of the levels that can be compared, (0/−1) differs most: r²SCAN, HSE06 and DD-RSH-CAM put it 85%, 83% and 79% of the way up their gaps, and differ by 6% of the gap. These results aren't independent: they share the structures that were supplied, the hybrids otherwise start from r²SCAN's structures and spins, or from each other's, and try no other charge, and r²SCAN takes HSE06's band edges.", "formation_energy_from_the_elements_in_mid_gap": {"about": "The guest comes from its element at 0 K, and any atom that it replaces returns to its own, so no compound limits their chemical potentials. The Fermi level is in the middle of HSE06's gap, and each method has its own lowest charge there. The elements have r²SCAN's structures and magnetic orders in each method, but for weak moments and moves worth under 0.05 eV, and any change that r²SCAN found in a larger supercell is added in each, unless the notes on HSE06 say otherwise. Unless it's noted otherwise, the r²SCAN and rev-vdW-DF2 values are VASP's, shifted by our DFT code's difference from it on single points in r²SCAN. The HSE06 value comes from the same code and supercells as its levels, with no dispersion forces. The rev-vdW-DF2 value comes from single points in VASP on r²SCAN's structures and spins, at each charge within 0.5 eV of the lowest in r²SCAN. HSE06's and rev-vdW-DF2's formation energies haven't been checked against measurements. The shift of VASP's values is 0.20 eV downwards.", "r²SCAN": {"program": "VASP, shifted towards our DFT code", "charge": 4, "energy_eV": 3.98}, "HSE06": {"program": "our DFT code", "charge": 4, "energy_eV": 4.13, "by_charge_with_fermi_level_at_valence_band_top_eV": {"+4": -10.23, "+2": -1.18, "0": 9.61, "−1": 15.54, "−2": 21.81}}, "rev-vdW-DF2": {"program": "VASP, shifted towards our DFT code", "charge": 4, "energy_eV": 4.16}, "agreement": {"on_the_sign": "they agree", "spread_eV": 0.18, "spread_as_percent_of_the_mean_size": 4}}, "explaining_quantities": {"about": "These are for the first supercell, and the charges that came out stable, except those whose energy is only an estimate. Each functional relaxes from the last one's structure, and stops once it's predicted to gain under 8 meV more (16 in r²SCAN, after its first step), so distances may be a few hundredths of an Å off its own minimum, or still the last one's. One k-point can split bonds that should be equal, by as much as 6% for a soft centre in a narrow gap, and so a splitting of that size doesn't show a real distortion. A guest's move off its site may be false too. Orbitals are Kohn–Sham ones at the supercell's one k-point, which misses the band edges, and count from that functional's own valence-band top with no correction for the cell's charge, so they aren't transition levels. The nearest atoms needn't all be bonded.", "host_band_edges_on_r²SCAN's_structure_with_the_mean_potentials_aligned": {"r²SCAN": {"valence_band_top_eV": 0.0, "conduction_band_bottom_eV": 6.2}, "HSE06": {"valence_band_top_eV": -0.86, "conduction_band_bottom_eV": 6.32}}, "host_static_permittivity_in_r²SCAN_principal_values": [8.0, 8.0, 8.0], "r²SCAN": {"moments_and_shares": "within VASP's atomic spheres", "by_charge": {"+4": {"nearest_atoms_Å": {"O": [1.62, 1.68, 1.68, 1.68]}, "largest_move_of_a_host_atom_Å": 2.29, "the_cell's_moment_μB": 0, "highest_filled_orbital": {"eV": -0.05, "percent_on_the_guest": 0}, "lowest_empty_orbital": {"eV": 6.58, "percent_on_the_guest": 5}}, "+2": {"nearest_atoms_Å": {"O": [1.71, 1.8, 1.84], "Mg": [2.44]}, "largest_move_of_a_host_atom_Å": 1.88, "the_cell's_moment_μB": 0, "highest_filled_orbital": {"eV": 3.86, "percent_on_the_guest": 41}, "lowest_empty_orbital": {"eV": 6.97, "percent_on_the_guest": 4}}, "0": {"nearest_atoms_Å": {"O": [1.66, 2.3], "Al": [2.31], "Mg": [2.41]}, "largest_move_of_a_host_atom_Å": 1.26, "the_cell's_moment_μB": 2, "moment_on_the_guest_μB": 0.51, "highest_filled_orbital": {"eV": 3.94, "percent_on_the_guest": 50}, "lowest_empty_orbital": {"eV": 5.72, "percent_on_the_guest": 41}}, "-1": {"nearest_atoms_Å": {"O": [1.69, 2.55], "Al": [2.25], "Mg": [2.32]}, "largest_move_of_a_host_atom_Å": 1.11, "the_cell's_moment_μB": 1, "moment_on_the_guest_μB": 0.22, "highest_filled_orbital": {"eV": 4.67, "percent_on_the_guest": 41}, "lowest_empty_orbital": {"eV": 5.95, "percent_on_the_guest": 44}}, "-2": {"nearest_atoms_Å": {"O": [1.75], "Al": [2.32, 2.35, 2.36]}, "largest_move_of_a_host_atom_Å": 1.69, "the_cell's_moment_μB": 0, "highest_filled_orbital": {"eV": 4.15, "percent_on_the_guest": 40}, "lowest_empty_orbital": {"eV": 7.0, "percent_on_the_guest": 6}}}}, "HSE06": {"moments_and_shares": "Hirshfeld's and Voronoi's, in our DFT code", "by_charge": {"+4": {"nearest_atoms_Å": {"O": [1.62, 1.67, 1.67, 1.67]}, "largest_move_of_a_host_atom_Å": 2.29, "the_cell's_moment_μB": 0, "highest_filled_orbital": {"eV": -0.06, "percent_on_the_guest": 0}, "lowest_empty_orbital": {"eV": 7.64, "percent_on_the_guest": 4}}, "+2": {"nearest_atoms_Å": {"O": [1.7, 1.8, 1.83], "Mg": [2.44]}, "largest_move_of_a_host_atom_Å": 1.88, "the_cell's_moment_μB": 0, "highest_filled_orbital": {"eV": 4.13, "percent_on_the_guest": 43}, "lowest_empty_orbital": {"eV": 7.98, "percent_on_the_guest": 3}}, "0": {"nearest_atoms_Å": {"O": [1.66, 2.31], "Al": [2.33], "Mg": [2.4]}, "largest_move_of_a_host_atom_Å": 1.25, "the_cell's_moment_μB": 2, "moment_on_the_guest_μB": 0.91, "highest_filled_orbital": {"eV": 4.36, "percent_on_the_guest": 50}, "lowest_empty_orbital": {"eV": 6.59, "percent_on_the_guest": 40}}, "-1": {"nearest_atoms_Å": {"O": [1.69, 2.53], "Al": [2.25], "Mg": [2.31]}, "largest_move_of_a_host_atom_Å": 1.08, "the_cell's_moment_μB": 1, "moment_on_the_guest_μB": 0.45, "highest_filled_orbital": {"eV": 4.98, "percent_on_the_guest": 40}, "lowest_empty_orbital": {"eV": 6.92, "percent_on_the_guest": 42}}, "-2": {"nearest_atoms_Å": {"O": [1.75], "Al": [2.32, 2.36], "Mg": [2.35]}, "largest_move_of_a_host_atom_Å": 1.68, "the_cell's_moment_μB": 0, "highest_filled_orbital": {"eV": 4.56, "percent_on_the_guest": 40}, "lowest_empty_orbital": {"eV": 8.03, "percent_on_the_guest": 6}}}}, "DD-RSH-CAM": {"moments_and_shares": "Hirshfeld's and Voronoi's, in our DFT code", "by_charge": {"+4": {"nearest_atoms_Å": {"O": [1.61, 1.66, 1.66, 1.66]}, "largest_move_of_a_host_atom_Å": 2.28, "the_cell's_moment_μB": 0, "highest_filled_orbital": {"eV": -0.06, "percent_on_the_guest": 0}, "lowest_empty_orbital": {"eV": 9.8, "percent_on_the_guest": 3}}, "+2": {"nearest_atoms_Å": {"O": [1.66, 1.67, 1.67], "Al": [2.2]}, "largest_move_of_a_host_atom_Å": 1.44, "the_cell's_moment_μB": 0, "highest_filled_orbital": {"eV": 3.46, "percent_on_the_guest": 35}, "lowest_empty_orbital": {"eV": 9.83, "percent_on_the_guest": 3}}, "0": {"nearest_atoms_Å": {"O": [1.63, 2.35], "Al": [2.34], "Mg": [2.41]}, "largest_move_of_a_host_atom_Å": 1.25, "the_cell's_moment_μB": 2, "moment_on_the_guest_μB": 0.93, "highest_filled_orbital": {"eV": 4.93, "percent_on_the_guest": 51}, "lowest_empty_orbital": {"eV": 8.76, "percent_on_the_guest": 40}}, "-1": {"nearest_atoms_Å": {"O": [1.68, 2.57], "Al": [2.26], "Mg": [2.3]}, "largest_move_of_a_host_atom_Å": 1.07, "the_cell's_moment_μB": 1, "moment_on_the_guest_μB": 0.46, "highest_filled_orbital": {"eV": 5.5, "percent_on_the_guest": 42}, "lowest_empty_orbital": {"eV": 9.11, "percent_on_the_guest": 42}}, "-2": {"nearest_atoms_Å": {"O": [1.73], "Al": [2.33, 2.36], "Mg": [2.33]}, "largest_move_of_a_host_atom_Å": 1.68, "the_cell's_moment_μB": 0, "highest_filled_orbital": {"eV": 5.19, "percent_on_the_guest": 41}, "lowest_empty_orbital": {"eV": 10.15, "percent_on_the_guest": 5}}}}}, "structure": {"host": {"relaxed_in": "r²SCAN", "relaxed_by": "our DFT code", "origin_choice": 2, "cell": {"a": 8.085}, "sites": [["Mg", "8a", 0.125, 0.125, 0.125], ["Al", "16d", 0.5, 0.5, 0.5], ["O", "32e", 0.2636, 0.2636, 0.2636]], "starting_structure": "a measured one from the Crystallography Open Database"}, "defect_in_r²SCAN": {"supercell_vectors_Å": [[-8.085, -4.042, 4.042], [-4.042, 4.042, 8.085], [-4.042, 8.085, -4.042]], "the_16_nearest_atoms_from_the_guest_by_charge_Å": {"+4": [["O", 0.95, -0.97, -0.88], ["O", -1.05, -0.8, 1.04], ["O", 0.8, 1.03, 1.05], ["O", -1.02, 1.03, -0.84], ["Mg", -1.3, 1.31, 1.62], ["O", 0.83, 0.95, -2.97], ["O", -0.97, -0.85, -2.97], ["Al", 0.95, -0.96, -2.95], ["Al", -1.06, 1.04, -2.91], ["Al", 3.04, -0.93, -0.87], ["Al", 0.94, -3.06, -0.86], ["O", 3.09, 0.98, -0.78], ["O", 3.09, -0.81, 1.01], ["O", -0.97, -3.12, -0.79], ["O", 0.81, -3.11, 1.05], ["Al", -1.1, -3.05, 1.06]], "+2": [["O", 0.36, -1.63, -0.37], ["O", 0.27, 0.49, 1.72], ["O", -1.74, 0.52, -0.3], ["Mg", 1.36, 1.51, -1.35], ["Mg", -1.77, 0.44, 1.84], ["O", 0.23, 0.43, -2.6], ["O", 2.61, 0.39, -0.27], ["O", 0.24, 2.77, -0.26], ["Al", 0.35, -1.52, -2.46], ["Al", 2.47, -1.53, -0.38], ["O", -1.83, -1.55, 1.76], ["Al", -1.67, 0.52, -2.45], ["Al", 2.49, 0.51, 1.63], ["Al", 0.37, 2.61, 1.64], ["Al", -1.64, 2.62, -0.39], ["O", -1.56, -1.37, -2.48]], "0": [["O", 0.78, 1.04, -1.03], ["O", -0.18, -1.61, 1.63], ["Al", -2.19, 0.56, -0.52], ["Mg", 1.78, -1.13, 1.17], ["O", -2.33, -1.43, -0.39], ["Al", 0.15, 2.7, -0.58], ["O", -2.33, 0.42, 1.44], ["O", 2.2, -1.56, -0.72], ["Al", 0.12, 0.66, -2.72], ["O", 2.22, 0.75, 1.61], ["Mg", -0.94, -2.28, -1.48], ["Mg", -0.97, 1.52, 2.31], ["Al", -2.19, -1.48, 1.5], ["O", 0.17, -1.27, -2.77], ["O", 0.2, 2.76, 1.34], ["O", -1.81, 0.72, -2.43]], "-1": [["O", -0.86, -1.04, 1.02], ["Al", 2.14, -0.53, 0.44], ["Mg", -1.63, 1.16, -1.17], ["O", 0.2, 1.77, -1.83], ["Al", -0.15, -2.63, 0.5], ["Al", -0.13, -0.59, 2.64], ["O", 2.29, 1.54, 0.26], ["O", 2.3, -0.31, -1.59], ["Mg", 0.88, 2.32, 1.36], ["O", -2.27, 1.67, 0.66], ["Mg", 0.9, -1.41, -2.38], ["O", -2.26, -0.66, -1.72], ["O", -0.21, 1.35, 2.7], ["O", -0.23, -2.7, -1.43], ["O", 1.81, -0.68, 2.41], ["Al", 2.13, 1.57, -1.62]], "-2": [["O", 0.16, 1.32, -1.14], ["Al", 0.23, 0.33, 2.28], ["Al", 2.33, 0.21, 0.18], ["Al", 0.21, 2.33, 0.32], ["Mg", -1.3, -1.41, -1.37], ["O", -1.98, -2.01, 0.33], ["O", 0.12, -1.64, 2.34], ["O", 0.41, -1.97, -2.1], ["O", -1.94, 0.25, -2.19], ["Mg", -2.56, 1.13, 1.03], ["O", -1.74, 0.1, 2.46], ["Mg", 1.19, -2.59, 1.01], ["O", -1.74, 2.51, -0.09], ["O", 2.46, 0.13, -1.81], ["O", 2.19, 0.41, 2.14], ["O", 2.15, 2.2, 0.33]]}}}, "notes": {"on all the methods": ["Charges from +4 to −2 were calculated, in a supercell of 84 atoms whose images lie 9.9 Å apart. There, at one mean-value k-point, away from Γ, VASP relaxed 238 defect structures with PBEsol, and then, with r²SCAN, the best at each charge that the defect held. A relaxation stops, often at its first step in the second functional, once it is predicted to gain under 4 meV more in the first or 8 meV in the second (16 after its first step), and that gain is counted. One that runs out of steps may have up to 50 meV left. The size correction (after Kumagai and Oba) uses a static permittivity of 8.0. Of the structures in PBEsol, 168 began from random places, at charges of +4, +3, +2, +1, 0, −1 and −2. An earlier best structure at each such charge was also relaxed further in PBEsol, towards a tolerance of 0.2 meV. Where PBEsol left other forms near the best there, the lowest few were relaxed in r²SCAN too. Last, seven in PBEsol began from the best structure of a nearby charge. That stage, with its finds carried to nearby charges, lowered the first supercell's own state by 0.51 eV at +4, 0.10 eV at +2, 0.14 eV at +1, 0.20 eV at 0 and 0.28 eV at −1. Since the first supercell's size can decide between close structures, three more of them, at charges of +4, +2 and −2, were relaxed in r²SCAN in a larger one too. For the charge +2 such a structure lies 0.16 eV (2% of HSE06's gap) below the earlier choice there, and 0.05 eV above it in the first supercell. It takes that one's place in both cells. Unless it was supplied later, a structure that was replaced didn't go on to the hybrids, in which it could be the lower. After all that, three more structures were supplied, since other runs of ours suggested a lower state or a further stable charge. At +4, +3 and +2 there were three that we had reached by relaxations, at this charge or others, from a starting structure with the guest in a host atom's place and that atom beside it. Each was relaxed in r²SCAN in the first supercell and, if it was sound there, in the larger one, which decides. That lowered r²SCAN's own state by 0.19 eV at +4, 0.31 eV at +3 and 0.16 eV at +2. Each form that we had reached so was also tried in PBEsol at any nearby charge where it seemed promising, and only the best were supplied.", "At a charge of +2 at least one starting structure didn't settle, or moved atoms too far out for this cell, and is left out.", "But for what was supplied, only its likeliest places and some random ones were calculated, so a lower one may have been missed.", "A guest that takes a host atom's site, and leaves that atom between the others, can count as this defect too, but the search often misses such forms. The values aren't compared with those of the two as separate defects, which may cost less.", "At a charge of +4 it has in effect taken one Mg's site in the first supercell, so the atom without a site is the host's.", "Only the nearest neighbours are listed, so longer bonds may be left out.", "Every value leaves out spin–orbit coupling, which in r²SCAN hardly changes the host's gap.", "The host was relaxed with its symmetry kept. On a coarser k-mesh that both codes took, VASP's gap with the supercell's PAW files differs from our DFT code's in HSE06 by −0.018 eV (−0.3%), and in DD-RSH-CAM by −0.079 eV (−0.9%). The conduction-band bottom is set by our DFT code's gap, so depths below it from VASP's cells would change by as much against VASP's own.", "DD-RSH-CAM's share of exact exchange comes from the electronic permittivity in r²SCAN, and wasn't made self-consistent. Fitted to the screening in the random-phase approximation on r²SCAN's bands, its inverse range is 1.50 Å⁻¹.", "The search can still miss a lower structure. In 91 settled defects of a random sample, twelve further random starting structures at each charge that they held lowered the least energy at some Fermi level by over 0.1 eV in 11, in r²SCAN's first supercell. The median of those falls was 0.4 eV (17% of the gap), and the largest 1.9 eV. Counting unstable charges too, 27 of 424 states fell by over 0.1 eV. This record's search had one more round than was tested there, and how often that still misses a structure wasn't measured.", "At a charge of +2, +1, 0 and −1, the search's last stage replaced its earlier state, for a gain of under 0.5 eV. That earlier state could still be the lower in a larger supercell or a hybrid.", "To scale any error here, 0.1 eV is 1.4% of this crystal's gap in HSE06. The tests and other runs of ours that the methods' notes cite mostly used earlier builds of the programs."], "on r²SCAN": ["Aligned by the mean electrostatic potential, HSE06's valence-band top lies 0.86 eV below r²SCAN's, and its conduction-band bottom 0.11 eV above r²SCAN's, whose gap is 6.20 eV with the supercell's settings. Unless it is said below, a deep level stays put while those edges move, so its depth changes by that edge's shift.", "With r²SCAN, VASP also relaxed the states that are stable or nearly so in a larger supercell, of 182 atoms whose images lie 12.8 Å apart, and corrected them likewise. That changed their energies by +0.16 eV at +4, +0.16 eV at +3, −0.03 eV at +2, +0.07 eV at +1, +0.08 eV at 0, +0.10 eV at −1 and −0.04 eV at −2. The results include those changes, while the structures and the relaxation that follows a capture are the first cell's. Any other charge takes the change of the nearest one that was repeated, or of that one's earlier structure where the larger cell chose another. Counting from the valence-band top, and with the structures that the larger cell chose, the first cell alone gave (+4/+2) at 4.64 eV; (+2/0) at 5.33 eV; (0/−1) at 6.11 eV; (−1/−2) at 6.46 eV. A still larger cell might move (−1/−2) and the formation energy by up to as much again, either way.", "The level (+4/+2) takes more than one electron at once (negative U), and there the charge +3 lies 0.36 eV higher. The level (+2/0) takes more than one electron at once (negative U), and there the charge +1 lies 0.35 eV higher.", "At a charge of +2, it has 3 O at 1.71 to 1.84 Å, and one Mg atom has moved 1.9 Å away from it. At a charge of +4, it has 4 O at 1.62 to 1.68 Å, and one Mg atom has moved 2.3 Å away from it. At a charge of 0, with two unpaired electrons and 48% of the atoms' spin on one Si, it has 1 O at 1.66 Å, and one Mg atom has moved 1.3 Å away from it. At a charge of −1, with one unpaired electron and 47% of the atoms' spin on one Si, it has 1 O at 1.69 Å, and one O atom has moved 1.1 Å away from it. At a charge of −2, it has 1 O at 1.75 Å, and one O atom has moved 1.7 Å away from it.", "At a charge of +2 the defect can capture a hole from the valence-band top, which frees 4.19 eV. The atoms then move, by 1.4 amu^½ Å in mass-weighted distance, and give 1.66 eV to phonons, so the emission peaks at 2.53 eV. Of that relaxation, 0.52 eV is the correction for the cell's size, mostly for the ions' polarisation beyond it. The motion and its forces are only those within the cell. By the forces that set off that motion, the phonons' mean energy is 88 meV, and so the Huang–Rhys factor is 19. That makes the band 0.90 eV wide at half its height in the cold, and 0.93 eV at 300 K. The two states' parabolas cross 0.96 eV up, which is the classical barrier to capture without light. Any error in HSE06's gap passes into these energies. This capture is at the level (+3/+2), 4.19 eV above the valence-band top and 2.99 eV below the conduction-band bottom. That isn't among the levels above, since the state at a charge of +3 misses being stable by 0.36 eV where it comes nearest. In that state, with one unpaired electron and 47% of the atoms' spin on one Si, it has 3 O at 1.64 to 1.70 Å, and one Mg atom has moved 1.9 Å away from it. Stiff modes rule the phonons' mean energy, so the Huang–Rhys factor is a lower bound. The hole is taken from its band's edge, though by this method it first traps itself in this crystal, by 0.67 eV, which would lower the zero-phonon line by as much. In our tests of an earlier version of this method in GaN, emission peaks were 0.15 to 0.9 eV too low, or 4 to 26% of its gap.", "With the Fermi level less than 2.60 eV above the valence-band top its energy is below zero, so it would form until it had pushed the Fermi level back.", "The size correction reaches 4.2 eV in the first supercell, so the energy at a charge of +4 and +3 is less sure. The charge −1 is stable by only 0.10 eV, which is within this method's error, so it may not be stable at all. HSE06 often makes so wide a gap too narrow, by a few tenths of an eV or, in the widest, by over 2 eV, so levels may lie further from one edge or both than is given, and one just inside the true gap may be missed. The edges' error also passes into the formation energies of charged states, and of those with a shallow or localised carrier.", "The chemical potentials rest on energies at 0 K in r²SCAN, by our DFT code, of the elements, the host and any competing phases, each relaxed within its symmetry and searched for lower magnetic states in small cells. Those phases were picked from lists of known and predicted crystals by earlier calculations and learned potentials' estimates, so one may have been missed. Unmeasured cells that seem to be only the host with a little of the guest weren't counted.", "At a charge of −2 it has in effect taken one O's site in the first supercell, so the atom without a site is the host's."], "on HSE06": ["Our DFT code then relaxed the perfect cell and ten of the defect's structures in HSE06, on the same lattice. The perfect cell's atoms hardly moved. The valence-band top and the gap of 7.18 eV are HSE06's by our DFT code for the crystal's own cell, whose atoms were relaxed likewise, but on a k-mesh and with its symmetry kept. That hardly changed the gap.", "At each structure's end our DFT code searched for a lower electronic state, with the net spin free. The atoms were held in that search, so it can miss a state that is lower only once they have moved. For the states that count it found none more than 0.03 eV lower.", "Last, this hybrid relaxed the defect straight from each supplied structure. At +4, +3 and +2 that gave the state that counts, whose gain on relaxing is from there.", "With r²SCAN, VASP also relaxed the states that are stable or nearly so in a larger supercell, of 182 atoms whose images lie 12.8 Å apart, and corrected them likewise. That changed their energies by +0.16 eV at +4, +0.16 eV at +3, −0.03 eV at +2, +0.07 eV at +1, +0.08 eV at 0, +0.10 eV at −1 and −0.04 eV at −2. HSE06 wasn't run in that cell, and its energies at those charges are given the same changes. A still larger cell might move a level by up to as much again, either way. Any other charge takes the change of the nearest one that was repeated, or of that one's earlier structure where the larger cell chose another.", "As the Fermi level rises through the gap, the defect's charge goes from +4 to +2, then 0, then −1, then −2. (+4/+2) lies 4.52 eV above the valence-band top and 2.66 eV below the conduction-band bottom. It takes more than one electron at once (negative U), and there the charge +3 lies 0.51 eV higher. (+2/0) lies 5.39 eV above the valence-band top and 1.79 eV below the conduction-band bottom. It takes more than one electron at once (negative U), and there the charge +1 lies 0.35 eV higher. (0/−1) lies 5.94 eV above the valence-band top and 1.24 eV below the conduction-band bottom. (−1/−2) lies 6.27 eV above the valence-band top and 0.92 eV below the conduction-band bottom.", "Counting from the valence-band top, the study from r²SCAN's energies, in the same gap, has (+4/+2) at 4.55 eV; (+2/0) at 5.38 eV; (0/−1) at 6.13 eV; (−1/−2) at 6.32 eV.", "At a charge of +2, it has 3 O at 1.70 to 1.83 Å, and one Mg atom has moved 1.9 Å away from it. At a charge of +4, it has 4 O at 1.62 to 1.67 Å, and one Mg atom has moved 2.3 Å away from it. At a charge of 0, with two unpaired electrons and 46% of the atoms' spin on one Si, it has 1 O at 1.66 Å, and one Mg atom has moved 1.3 Å away from it. At a charge of −1, with one unpaired electron and 45% of the atoms' spin on one Si, it has 1 O at 1.69 Å, and one O atom has moved 1.1 Å away from it. At a charge of −2, it has 1 O at 1.75 Å, and one O atom has moved 1.7 Å away from it.", "The defect's own relaxation in HSE06 gained 0.01 eV at +4, 0.01 eV at +3, 0.01 eV at +2, 0.03 eV at +1, 0.01 eV at 0, 0.01 eV at −1 and 0.02 eV at −2.", "The following capture's numbers are only for information, and aren't settled, since one of its two states isn't counted as stable. At a charge of 0 the defect can capture a hole from the valence-band top, which frees 5.04 eV. The atoms then move, by 3.9 amu^½ Å in mass-weighted distance, and give 1.42 eV to phonons, so the emission peaks at 3.62 eV. Of that relaxation, 0.48 eV is the correction for the cell's size, mostly for the ions' polarisation beyond it. The motion and its forces are only those within the cell. Any error in HSE06's gap passes into these energies. So this capture's relaxation probably includes a step from one well to another, which one pair of parabolas doesn't describe, and no phonon energy, Huang–Rhys factor, barrier or width is given. This capture is at the level (+1/0), 5.04 eV above the valence-band top and 2.14 eV below the conduction-band bottom. That isn't among the levels above, since the state at a charge of +1 misses being stable by 0.35 eV where it comes nearest. In that state, with one unpaired electron and 46% of the atoms' spin on one Si, it has 2 O at 1.65 to 1.86 Å, and one Mg atom has moved 1.4 Å away from it.", "HSE06 often makes so wide a gap too narrow, by a few tenths of an eV or, in the widest, by over 2 eV, so levels may lie further from one edge or both than is given, and one just inside the true gap may be missed."], "on DD-RSH-CAM": ["Our DFT code then relaxed the perfect cell and ten of the defect's structures in DD-RSH-CAM, on the same lattice. The perfect cell's atoms moved by up to 0.01 Å, which gained 0.05 eV, and the defect's structures were given the same moves beforehand. The valence-band top and the gap of 9.24 eV are DD-RSH-CAM's by our DFT code for the crystal's own cell, whose atoms were relaxed likewise, but on a k-mesh and with its symmetry kept. That narrowed the gap by 0.02 eV. DD-RSH-CAM's share of exact exchange falls from 100% at short range to 34% at long range, which is the inverse of the crystal's electronic permittivity, and is half way between at 0.3 Å.", "At each structure's end our DFT code searched for a lower electronic state, with the net spin free. The atoms were held in that search, so it can miss a state that is lower only once they have moved. For the states that count it found none more than 0.03 eV lower.", "Last, this hybrid relaxed the defect straight from each supplied structure. At +4 and +3 that gave the state that counts, whose gain on relaxing is from there. At +2 that gave no clearly lower state that is counted.", "With r²SCAN, VASP also relaxed the states that are stable or nearly so in a larger supercell, of 182 atoms whose images lie 12.8 Å apart, and corrected them likewise. That changed their energies by +0.16 eV at +4, +0.16 eV at +3, −0.03 eV at +2, +0.07 eV at +1, +0.08 eV at 0, +0.10 eV at −1 and −0.04 eV at −2. DD-RSH-CAM wasn't run in that cell, and its energies at those charges are given the same changes. A still larger cell might move a level by up to as much again, either way. Any other charge takes the change of the nearest one that was repeated, or of that one's earlier structure where the larger cell chose another. But the hybrid's state takes −0.12 eV at +2 instead, which is r²SCAN's change for another of its structures or spins.", "As the Fermi level rises through the gap, the defect's charge goes from +4 to +2, then 0, then −1, then −2. (+4/+2) lies 5.98 eV above the valence-band top and 3.25 eV below the conduction-band bottom. It takes more than one electron at once (negative U), and there the charge +3 lies 0.67 eV higher. (+2/0) lies 6.93 eV above the valence-band top and 2.30 eV below the conduction-band bottom. It takes more than one electron at once (negative U), and there the charge +1 lies 0.54 eV higher. (0/−1) lies 7.31 eV above the valence-band top and 1.92 eV below the conduction-band bottom. (−1/−2) lies 7.76 eV above the valence-band top and 1.47 eV below the conduction-band bottom.", "Counting from the valence-band top, the study from r²SCAN's energies, in HSE06's gap of 7.2 eV, has (+4/+2) at 4.55 eV; (+2/0) at 5.38 eV; (0/−1) at 6.13 eV; (−1/−2) at 6.32 eV. That puts (+4/+2) 2.63 eV, (+2/0) 1.80 eV, (0/−1) 1.05 eV and (−1/−2) 0.86 eV below HSE06's conduction-band bottom.", "At a charge of +2, it has 3 O at 1.66 Å, and one Al atom has moved 1.4 Å away from it. At a charge of +4, it has 4 O at 1.61 to 1.66 Å, and one Mg atom has moved 2.3 Å away from it. At a charge of 0, with two unpaired electrons and 47% of the atoms' spin on one Si, it has 1 O at 1.63 Å, and one Mg atom has moved 1.2 Å away from it. At a charge of −1, with one unpaired electron and 46% of the atoms' spin on one Si, it has 1 O at 1.68 Å, and one O atom has moved 1.1 Å away from it. At a charge of −2, it has 1 O at 1.73 Å, and one O atom has moved 1.7 Å away from it.", "The defect's own relaxation in DD-RSH-CAM gained 0.06 eV at +4, 0.06 eV at +3, 0.07 eV at +2, 0.10 eV at +1, 0.05 eV at 0, 0.05 eV at −1 and 0.07 eV at −2.", "At a charge of −1 the defect can capture a hole from the valence-band top, which frees 7.31 eV. The atoms then move, by 1.9 amu^½ Å in mass-weighted distance, and give 1.27 eV to phonons, so the emission peaks at 6.04 eV. Of that relaxation, 0.46 eV is the correction for the cell's size, mostly for the ions' polarisation beyond it. The motion and its forces are only those within the cell. By the forces that set off that motion, the phonons' mean energy is 80 meV, and so the Huang–Rhys factor is 16. That makes the band 0.75 eV wide at half its height in the cold, and 0.79 eV at 300 K. The two states' parabolas cross 7.2 eV up, which is the classical barrier to capture without light. Any error in DD-RSH-CAM's gap passes into these energies. Stiff modes rule the phonons' mean energy, so the Huang–Rhys factor is a lower bound. This hybrid's light, as it's calculated here, wasn't checked against measurement.", "In our tests on oxides of Zn, Cd or main-group metals, DD-RSH-CAM's gap was usually wider than the measured one, in nine of them by 0.7 eV on average. So this gap may be too wide, and levels may lie nearer one edge or both than is given.", "At a charge of −2 it has in effect taken one O's site in the first supercell, so the atom without a site is the host's."]}, "run_times": ["HSE06 single point, with a search for lower states, in our DFT code, 2 runs (84 to 85 atoms): 163 to 311 s each on 8 vCPUs (AMD EPYC).", "HSE06 relaxation, with a search for lower states, in our DFT code, 9 runs (84 to 85 atoms): 75 to 1,929 s each on 8 vCPUs (AMD EPYC, Intel Xeon).", "HSE06 band edges of the host in our DFT code (14 atoms): 12 s on 16 vCPUs (AMD EPYC).", "HSE06 relaxation of the host's own cell in our DFT code (14 atoms): 20 s on 8 vCPUs (AMD EPYC).", "HSE06 band edges of the host in our DFT code (14 atoms): 80 s on 8 vCPUs (Intel Xeon).", "DD-RSH-CAM single point, with a search for lower states, in our DFT code, 2 runs (84 to 85 atoms): 335 to 1,183 s each on 8 vCPUs (AMD EPYC, Intel Xeon).", "DD-RSH-CAM relaxation, with a search for lower states, in our DFT code, 9 runs (84 to 85 atoms): 305 to 2,796 s each on 8 vCPUs (AMD EPYC, Intel Xeon).", "DD-RSH-CAM band edges of the host in our DFT code (14 atoms): 18 s on 16 vCPUs (AMD EPYC).", "DD-RSH-CAM relaxation of the host's own cell in our DFT code (14 atoms): 108 s on 8 vCPUs (Intel Xeon).", "DD-RSH-CAM band edges of the host in our DFT code (14 atoms): 52 s on 8 vCPUs (AMD EPYC).", "HSE06 relaxation, with a search for lower states, in our DFT code, 3 runs (85 atoms): 17 to 24 s each on one H100.", "DD-RSH-CAM relaxation, with a search for lower states, in our DFT code, 3 runs (85 atoms): 23 to 28 s each on one H100.", "HSE06 single point of a reference in our DFT code (2 atoms): 11 s on 8 vCPUs (AMD EPYC).", "r²SCAN single point, with a search for lower states, in our DFT code, 6 runs (84 to 85 atoms): 34 to 154 s each on 8 vCPUs (AMD EPYC, AMD EPYC 9755, Intel Xeon).", "r²SCAN single point of a reference in our DFT code (2 atoms): 3 s on 8 vCPUs (AMD EPYC).", "G₀W₀ of the host in our DFT code (14 atoms): 7 s on 16 vCPUs (AMD EPYC).", "G₀W₀ of a doped supercell in our DFT code, 3 runs (85 atoms): 118 to 126 s each on 16 vCPUs (AMD EPYC, AMD EPYC 9755, Intel Xeon)."]}